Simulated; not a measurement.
{"subject": "Diffusion of one W adatom at a B step (with a triangular microfacet) of Zn(0001)", "series": ["Adatoms at a B step (with a triangular microfacet) of Zn(0001), in which the adatom changes", "W adatoms at a B step (with a triangular microfacet) of metals' close-packed faces, in which the substrate's metal changes"], "substrate": "The cell has Zn₁₀₈ and one adatom, in 7.78 × 18.63 Å at 90°, and is 25.9 Å high. It was cut from the hcp crystal (a = 2.594 Å in r²SCAN+rVV10, and r²SCAN+rVV10's c/a of 1.881), with close-packed rows along x, and its lowest 54 atoms are held. The slab is the vicinal (1 0 -1 8) face, whose straight steps have no kinks and lie only four or five rows apart. The clean slab was relaxed in each semilocal method, also from one random shake, which found nothing lower by over 0.02 eV. No other reconstruction was tried, whatever the real face does.", "method": {"r²SCAN+rVV10": "Plane-wave PAW in the DFT code, with a cutoff of 450 eV (the middle of a smooth one), 4 × 2 k-points shifted off Γ, Gaussian smearing of 0.15 eV extrapolated to zero, and a dipole correction. Spin is collinear, with a free moment. Each site and saddle is converged to 0.03 eV/Å on DFT's own forces, and each saddle's DFT curvature along its path is negative or nearly zero, unless a doubt says otherwise. Forces had an SCF tolerance of 1e-6 eV an atom, which is looser than the default. Each energy had the default, and the program's search for lower electronic states.", "PBEsol": "Converged in the same way at its own lattice constant (+0.1%), with a cutoff of 420 eV. Its points began at r²SCAN+rVV10's, and it had no search of its own for other sites or paths.", "RPBE": "Converged in the same way at its own lattice constant (+3.2%), with a cutoff of 420 eV. Its points began at r²SCAN+rVV10's, and it had no search of its own for other sites or paths.", "search": "The learned potential PET-MAD-S v1.6.0 and then PET-OMat-S v1.0.0, corrected to this case's 14 r²SCAN+rVV10 points, proposed the structures. From 18 unlike places it found 0 sites and traced 0 paths between sites. Exchange with the surface's atoms isn't covered. Every energy here is DFT's, but which sites a saddle joins, and the stability of each point in other directions, rest on that corrected potential.", "left_out": "The energies have no zero-point or thermal part, and no spin–orbit coupling. The cell is neutral, and the surface has no defects but those named."}, "known_errors": ["Against 5 measured barriers along steps, r²SCAN+rVV10's median error is 35% (0.27 eV), and against 10 measured Ehrlich–Schwoebel barriers it is 0.15 eV (120% of their mean size), with 0.68 eV the worst. PBEsol's are 39% and 136%, and RPBE's 30% and 98%. Always guessing the median measured value would err by 18% and 0.05 eV (44%), so both miss our marks. It was noticed afterwards that one measured descent probably counts from a trap at the step's brink. Counted so, r²SCAN+rVV10's median error falls to 0.10 eV (85%), which still misses. Real steps have kinks, at which descent can be easier. On flat faces, mostly of metals, r²SCAN+rVV10's barriers have a median error of 26% against 87 measurements, which misses our mark of 20%.", "Against 26 measured adsorption energies of metal atoms, nearly all on metals, r²SCAN+rVV10's median error is 26% (0.53 eV; always guessing the measured median gives 15%), and it binds too strongly in 21. That misses our mark of 10%.", "A harder search from other starts, begun on another potential, was made for 7 random cases of this sort (1 slower one had not ended, and may do worse). It changed none of 27 barriers by over 0.03 eV, and 1 more had a value in only one of the searches. Rearranged structures are only met by chance, and it met one over 0.1 eV below the usual search's lowest in none of those cases.", "In 4 random cases at steps, one more layer with a finer k-mesh and more vacuum changed barriers by a mean of 0.02 eV (4% of their mean size) and at most 0.05 eV, and adsorption energies by a mean of 0.01 eV (1% or less of their mean size) and at most 0.01 eV. It changed one case's Ehrlich–Schwoebel barriers by more, from +0.09 to -0.06 eV by a hop, and from -0.07 to -0.16 by exchange. Wider terraces weren't tried. "], "meanings": "An adsorption energy is from the clean slab and the free atom, and is negative where the atom binds. The terrace's hop runs along the step, between the first and second rows behind the edge's own. A barrier for descending counts from the lowest site at the brink, or from the terrace's if the brink has none. An Ehrlich–Schwoebel barrier is the descent's saddle less that of the terrace's hop. In an exchange the adatom takes the place of an atom of the edge, and pushes it out to the step's foot. Exchange on the terrace and along the foot isn't covered, though on some (100) faces it is the terrace's easier move.", "doubts": ["Some of these results are doubtful; see the notes after them."], "energies_eV": {"adsorption energy in the rearranged structure": {"r²SCAN+rVV10": -5.165, "PBEsol": -6.059, "RPBE": -4.985}}, "not_found": ["r²SCAN+rVV10 has no barrier for hopping on the terrace, as the starts that were followed sank or reacted on the learned potential. That is no proof that DFT has no site on the surface.", "r²SCAN+rVV10 has no barrier for hopping along the step's foot, as the starts that were followed sank or reacted on the learned potential. That is no proof that DFT has no site on the surface.", "r²SCAN+rVV10 has no barrier for descending by a hop, as the starts that were followed sank or reacted on the learned potential. That is no proof that DFT has no site on the surface."], "agreement_between_methods": ["They agree on the sign of each energy that more than one of them gives."], "sites_and_saddles_in_r²SCAN+rVV10": {"rearranged structure": {"nearest_neighbours_A": "1 Zn at 2.56, 1 Zn at 2.58, 1 Zn at 2.59, 1 Zn at 2.63, 1 Zn at 2.66, 2 Zn at 2.67, 1 Zn at 2.69, 1 Zn at 2.70", "distance_beyond_the_edge's_row_A": 0.02, "height_over_the_edge's_row_A": -0.36, "most_displaced_atom_of_the_slab": "Zn, by 2.93 Å, with its neighbours 1 Zn at 2.50, 1 Zn at 2.51, 1 Zn at 2.67, 1 W at 2.67, 1 Zn at 2.71 Å", "adatom's_Bader_charge_e": 0.14, "adatom's_Hirshfeld_moment_muB": 0.0, "change_in_the_work_function_eV": 0.1, "atoms_around_the_adatom_A": "W 0.00 0.00 0.00; Zn -0.87 1.45 -1.91; Zn 1.08 2.24 0.70; Zn 0.43 -0.96 -2.37; Zn -1.10 -2.39 0.03; Zn -2.57 -0.27 0.62; Zn 2.62 -0.10 0.51; Zn -1.59 2.02 0.73; Zn 1.42 -2.28 -0.09; Zn 1.68 1.28 -1.68; Zn -2.11 -0.92 -2.03; Zn 3.02 -0.92 -2.19; Zn -3.49 1.27 -1.53"}}, "clean_surface": {"work_function_eV": {"r²SCAN+rVV10": 4.28, "PBEsol": 4.26, "RPBE": 3.95}}, "free_atom": {"moment_muB": {"r²SCAN+rVV10": 6.0, "PBEsol": 6.0, "RPBE": 6.0}, "note": "Each is that method's lowest state, while the real atom has 4 unpaired electrons (by ASE's table)."}, "notes_on_the_results": {"doubts": ["At the rearranged structure an atom far from the adatom has moved by 1.5 Å, so its energy probably depends on the cell's size."]}, "run_times": ["r²SCAN+rVV10 relaxation of a bulk metal in the DFT code (2 atoms): 10 s on 8 vCPUs (AMD EPYC).", "r²SCAN+rVV10 relaxation of a clean slab (108 atoms): 412 s on 16 vCPUs (AMD EPYC).", "search for sites and paths on the learned potential PET-MAD-S v1.6.0 (109 atoms): 547 s on 8 vCPUs (AMD EPYC).", "r²SCAN+rVV10 single points that steer the search in the DFT code, 5 runs (109 atoms): 12 to 58 s each on one H100.", "search for sites and paths on the learned potential PET-OMat-S v1.0.0, corrected to the DFT points so far, 3 runs (109 atoms): 89 to 326 s each on 8 vCPUs (AMD EPYC).", "r²SCAN+rVV10 points that settle a minimum, and its search for lower states, in the DFT code (109 atoms): 74 s on one H100.", "r²SCAN+rVV10 single point of a clean slab, with the search for lower states, in the DFT code (108 atoms): 334 s on 16 vCPUs (AMD EPYC).", "r²SCAN+rVV10 states of a free atom in the DFT code (1 atoms): 31 s on 8 vCPUs (AMD EPYC).", "PBEsol relaxation of a bulk metal in the DFT code (2 atoms): 8 s on 8 vCPUs (AMD EPYC).", "PBEsol relaxation of a clean slab, 2 runs (108 atoms): 30 to 215 s each on 16 vCPUs (AMD EPYC).", "PBEsol single point of a clean slab, with the search for lower states, in the DFT code (108 atoms): 244 s on 16 vCPUs (AMD EPYC).", "PBEsol states of a free atom in the DFT code (1 atoms): 13 s on 8 vCPUs (AMD EPYC).", "PBEsol points that settle a minimum, and its search for lower states, in the DFT code (109 atoms): 62 s on one H100.", "RPBE relaxation of a bulk metal in the DFT code (2 atoms): 8 s on 8 vCPUs (AMD EPYC).", "RPBE relaxation of a clean slab, 2 runs (108 atoms): 67 to 287 s each on 16 vCPUs (AMD EPYC).", "RPBE single point of a clean slab, with the search for lower states, in the DFT code (108 atoms): 259 s on 16 vCPUs (AMD EPYC).", "RPBE states of a free atom in the DFT code (1 atoms): 13 s on 8 vCPUs (AMD EPYC).", "RPBE points that settle a minimum, and its search for lower states, in the DFT code (109 atoms): 68 s on one H100."]}